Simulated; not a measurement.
{"step": "CH3OH* → CH2OH* + H*", "covered_by": "F*, 12 in the cell, or 11.8 a nm²", "face": "Ru(0001)", "about": "Part of a network of reactions for the thermal atomic layer deposition of Ru on itself. The slab was cut from the crystal at rev-vdW-DF2's lattice (a = 2.711, c = 4.276 Å), and is 6.4 Å thick, with its lowest 50% of atoms held. In rev-vdW-DF2's tests of this slab with Cl, CO and an adatom, a finer k-mesh than the energies' moved an energy of adsorption by up to 0.01 eV (0.5%), a wider cell (where the site was the same) by 0.01 eV (0.6%), and more held layers by 0.07 eV (3.3%), where the percentages are of those energies' mean size.", "method": "Plane-wave PAW DFT in our DFT code. rev-vdW-DF2 made the structures and vibrations, from starts that learned potentials proposed, and r²SCAN+rVV10, optB88-vdW and RPBE are single points on those structures. optB88-vdW is close kin to rev-vdW-DF2, so their agreement shows little. RPBE has no dispersion, so it binds large fragments too weakly, to the slab and to each other. A star marks what is adsorbed. Energies are electronic, with no zero-point energy unless they say so. PET-MAD ran with D3 dispersion. The slab is Ru64, with its lowest 32 atoms held, in a cell of 1.02 nm² by 22.5 Å, with a dipole correction. Its k-mesh is 2×2 shifted for structures and 3×3 shifted for energies, which are extrapolated from a Gaussian smearing of 0.2 eV. Each energy had a search for lower electronic states. rev-vdW-DF2's also tested for a magnet, and the other methods have spin only where it found one. In a bond or a structure the slab's atoms are marked (s) and the layer's (l), and z is from the slab's highest atom under the layer alone. Atoms count as bonded within 1.22 times the sum of their covalent radii plus 0.1 Å, and hollows of different stacking aren't told apart. Wavenumbers are with the slab held still, so by the reduced mass the stretch of a bond to one of its atoms is too low, by up to about half where that atom is much the lighter. The layer is held still too, so the stretch of a heavy atom's bond to one of its light atoms can be several times too low. The layer's copies are spectators, and whatever the equation names is added to them. Every structure has that same count, which stay whole on the slab but are arranged anew, and its energy is taken against the layer alone, as its own search arranged it, which needn't be the lowest way. What is added can squeeze the spectators into the rest of a small cell, which can cost more than on a wide face at this coverage. Only a metal atom that is added, bare or in a complex, may bond to spectators, and not if one of its ligands is their like. Any other bond to one counts as another species, and so as another step. Whether such a layer would form, or last at a process's temperature, isn't tested here. Each reactant and product is at its lowest found, in a cell of its own with the whole layer.", "the_layer_alone_in_rev-vdW-DF2": {"copies_by_their_bonds": {"F to 3 Ru": 8, "F to 1 Ru": 4}}, "search": "The learned potential PET-MAD began 18 scans and 40 guesses with the bonds half made, tried tops in 64 further arrangements of the spectators, and refined the lowest. DFT tried 3 of its lowest paths, and a lower one may exist. Moves between sites, of the spectators too, are taken to be faster than the step.", "known_errors": ["Against 15 barriers of small molecules on Ru, Rh, Ir and NiAl, derived from measurements (three are those of functionals that match molecular beams, one of them RPBE), the mean absolute error was 0.41 eV (46% of the mean size) in rev-vdW-DF2, 0.50 (55%) in r²SCAN+rVV10, 0.35 (39%) in optB88-vdW and 0.16 (18%) in RPBE. On average rev-vdW-DF2 put the 7 from the gas 0.56 eV (77%) too low, the 5 splittings on the surface 0.29 eV (31%) too low and the 3 recombinations 0.28 eV (22%) too high. In rev-vdW-DF2, 29 differences between them of over 0.2 eV (0.87 on average) were 58% off, and 86% had the right sign. So rev-vdW-DF2 missed our pass mark (0.2 eV and 25%, with differences under 50% off and 85% right in sign). RPBE met it. Trends between faces are barely tested. No measured case had a halogen, a precursor or a large ligand, or was on Mo or a silicide.", "That check is of clean faces. Among spectators only two values were checked, water's binding among O on Ru and CO's barrier to burning among O on Rh (with 0.44 of a layer, against the measured 0.5), and the mean absolute error was 0.18 eV (20% of the mean size) in rev-vdW-DF2, 0.33 (37%) in r²SCAN+rVV10, 0.18 (21%) in optB88-vdW and 0.27 (30%) in RPBE. These are too few for a pass.", "A lower arrangement may exist. A fragment that is no step's reactant has seldom had such a start.", "Of 161 random states and tops on covered faces, a search twice as long from another seed found one lower by over 0.1 eV for 29 (18%), by 1.12 eV at most, and only a higher one for 25. It found one for 1 of the 2 that had none.", "In 14 random cases with no spin in the narrower cells, VASP's r²SCAN+rVV10 gave the saddles' heights over their two ends within 0.008 eV of this program's on average (1.0% of their mean size), and 0.04 eV at worst."], "outcome": "The top is a saddle that was converged on DFT's forces, with a negative curvature along its mode. DFT relaxations from its two sides gave the structures before and after it. Those could stop at 0.05 eV/Å, so either may be a shelf and no true minimum.", "top_above_the_reactants_eV": {"covered": {"rev-vdW-DF2": 1.45, "r²SCAN+rVV10": 1.65, "optB88-vdW": 1.6, "RPBE": 1.68, "range": "0.23 eV, 14% of their mean size (0.20 eV without RPBE)"}, "clean": {"rev-vdW-DF2": 0.66, "r²SCAN+rVV10": 0.64, "optB88-vdW": 0.77, "RPBE": 0.88}}, "top_above_the_free_molecule_eV": {"covered": {"rev-vdW-DF2": 0.02, "r²SCAN+rVV10": 0.14, "optB88-vdW": 0.11, "RPBE": 1.14, "range": "1.12 eV, 318% of their mean size (0.12 eV without RPBE)", "signs": "too near zero to tell"}, "clean": {"rev-vdW-DF2": -0.1, "r²SCAN+rVV10": -0.27, "optB88-vdW": -0.01, "RPBE": 0.76}}, "top_above_the_products_eV": {"covered": {"rev-vdW-DF2": 0.17, "r²SCAN+rVV10": 0.17, "optB88-vdW": 0.13, "RPBE": 0.12, "range": "0.05 eV, 34% of their mean size (0.04 eV without RPBE)"}, "clean": {"rev-vdW-DF2": 0.91, "r²SCAN+rVV10": 0.99, "optB88-vdW": 0.87, "RPBE": 0.81}}, "reaction_energy_eV": {"covered": {"rev-vdW-DF2": 1.28, "r²SCAN+rVV10": 1.47, "optB88-vdW": 1.47, "RPBE": 1.56, "range": "0.28 eV, 19% of their mean size (0.19 eV without RPBE)", "signs": "agree"}, "clean": {"rev-vdW-DF2": -0.25, "r²SCAN+rVV10": -0.35, "optB88-vdW": -0.1, "RPBE": 0.07}}, "rise_of_the_top_from_the_clean_face_eV": {"rev-vdW-DF2": 0.12, "r²SCAN+rVV10": 0.41, "optB88-vdW": 0.12, "RPBE": 0.38, "range": "0.29 eV, 113% of their mean size (0.29 eV without RPBE)", "signs": "agree"}, "rates": {"about": "By transition-state theory, at kT/h over the highest in free energy of the top and the two sides, with no tunnelling, diffusion or count of equivalent paths. Where two fragments meet, a constant is per site, and is to be multiplied by both coverages. The adsorbate's atoms vibrate harmonically on a rigid slab, with imaginary modes and those under 50 cm⁻¹ raised to that, which understates the entropy of what is loosely bound. They leave out the layer's own vibrations and the entropy of its arrangements.", "°C": [200, 300, 400], "forward": {"rev-vdW-DF2_zero_point_change_to_the_top_eV": -0.17, "rev-vdW-DF2_prefactor_over_the_top_at_300_°C_per_s": "1.2e+12", "log10_rate_constant_per_s": {"rev-vdW-DF2": [-1.6, 0.8, 2.5], "r²SCAN+rVV10": [-3.7, -1.0, 1.0], "optB88-vdW": [-3.2, -0.5, 1.4], "RPBE": [-4.1, -1.3, 0.8], "range": [2.5, 2.1, 1.7], "range_without_RPBE": [2.1, 1.8, 1.5]}}, "backward": {"rev-vdW-DF2_zero_point_change_to_the_top_eV": -0.04, "rev-vdW-DF2_prefactor_over_the_top_at_300_°C_per_s": "9.7e+12", "log10_rate_constant_per_s": {"rev-vdW-DF2": [11.5, 11.8, 12.0], "r²SCAN+rVV10": [11.4, 11.8, 12.0], "optB88-vdW": [11.9, 12.1, 12.3], "RPBE": [12.1, 12.3, 12.4], "range": [0.7, 0.5, 0.4], "range_without_RPBE": [0.5, 0.3, 0.3]}}, "from_the_gas": {"about": "Of an ideal gas that is trapped at every collision, and then either leaves or takes this step, on 15 sites a nm². It assumes a free way to where the path begins, which may be a ready hole in the layer, so the real chance may be orders of magnitude lower.", "collisions_per_site_and_s_at_10_Pa": [14000.0, 13000.0, 12000.0], "log10_chance_per_collision_if_the_way_in_is_free": {"rev-vdW-DF2": [-4.3, -4.4, -4.4], "r²SCAN+rVV10": [-5.6, -5.4, -5.3], "optB88-vdW": [-5.3, -5.2, -5.1], "RPBE": [-16.3, -14.2, -12.8], "range": [12.0, 9.8, 8.4], "range_without_RPBE": [1.3, 1.0, 0.9]}}}, "in_rev-vdW-DF2": {"apart": {"CH3OH*": "O to 1 Ru", "CH2OH*": "C to 1 Ru; O to 1 Ru", "H*": "H to 3 Ru"}, "along_the_path": {"before": {"eV_against_the_top_on_the_structures_mesh": -1.2, "parting_C1–H4_Å": 1.09, "bonded": "O to 1 Ru"}, "top": {"eV_against_the_top_on_the_structures_mesh": 0.0, "parting_C1–H4_Å": 1.73, "bonded": "C to 1 Ru; H to 1 Ru; O to 1 Ru"}, "after": {"eV_against_the_top_on_the_structures_mesh": -0.13, "parting_C1–H4_Å": 2.3, "bonded": "C to 1 Ru; H to 2 Ru; O to 1 Ru"}}, "at_the_top": {"bonds_to_the_slab_Å": {"C1–Ru(s)": [2.29], "H4–Ru(s)": [1.66], "O5–Ru(s)": [2.16]}, "own_bonds_Å": {"C1–H2": 1.1, "C1–H3": 1.1, "C1–O5": 1.41, "O5–H6": 1.02}, "bader_charge_e": 0.19, "bader_charges_e": {"C1": 0.33, "H2": 0.17, "H3": 0.11, "H4": -0.03, "O5": -1.04, "H6": 0.65}, "work_function_eV": {"the_layer_alone": 7.5, "with_it": 7.28}, "wavenumbers_cm-1": "657i 178 211 293 319 428 507 759 938 948 1129 1176 1287 1396 1803 2767 2979 3076", "to_the_nearest_spectators_Å": ["H6–F(l) 1.54", "H2–F(l) 2.16", "H2–F(l) 2.31"], "structure_Å": "C1 0.00 0.00 2.17; H2 0.35 1.00 2.46; H3 0.33 -0.80 2.84; H4 1.25 -0.78 1.26; O5 -1.40 -0.03 2.02; H6 -1.87 -0.91 2.26; Ru(s) 0.69 0.15 -0.01; Ru(s) -1.92 0.18 -0.07; F(l) -2.87 -2.02 1.92; F(l) -0.85 2.69 1.85; F(l) 1.97 2.52 1.88"}}, "doubts": ["The barrier to getting through the layer from the gas has no estimate here, and may be what limits this step."], "run_times": ["a search for a fragment's layers with the learned potential PET-MAD (88 atoms): 1,569 s on 16 vCPUs (AMD EPYC).", "anneals by molecular dynamics, and relaxations with a learned potential, and not DFT (76 atoms): 120 s on one shared H100.", "relaxations with a learned potential, and not DFT (76 atoms): 2 s on one shared H100.", "rev-vdW-DF2 relaxation of a slab in our DFT code, 4 runs (76 atoms): 44 to 110 s each on 16 vCPUs (AMD EPYC).", "rev-vdW-DF2 single point on a slab in our DFT code, with a search for lower electronic states, 3 runs (76 to 82 atoms): 32 to 915 s each on 16 vCPUs (AMD EPYC, Intel Xeon).", "a search for a fragment's poses with the learned potential PET-MAD (70 atoms): 134 s on 16 vCPUs (AMD EPYC).", "a search for a step's saddles with the learned potential PET-MAD, 2 runs (70 to 82 atoms): 579 to 1,612 s each on 16 vCPUs (AMD EPYC).", "a search for a fragment's poses among spectators with the learned potential PET-MAD (82 atoms): 392 s on 16 vCPUs (Intel Xeon).", "rev-vdW-DF2 search for a saddle and its ends in our DFT code, with the learned potential PET-MAD choosing the steps (82 atoms): 1,687 s on 16 vCPUs (Intel Xeon).", "r²SCAN+rVV10 single point on a slab in our DFT code, with a search for lower electronic states, 2 runs (76 to 82 atoms): 122 to 125 s each on 16 vCPUs (AMD EPYC).", "optB88-vdW single point on a slab in our DFT code, with a search for lower electronic states, 2 runs (76 to 82 atoms): 39 to 82 s each on 16 vCPUs (AMD EPYC, Intel Xeon).", "RPBE single point on a slab in our DFT code, with a search for lower electronic states, 2 runs (76 to 82 atoms): 35 to 51 s each on 16 vCPUs (AMD EPYC, Intel Xeon).", "rev-vdW-DF2 force constants of an adsorbate by finite differences in our DFT code (82 atoms): 920 s on 16 vCPUs (Intel Xeon)."]}